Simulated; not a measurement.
{"formula": "Fr2KNbTe4", "space_group": "I-42m", "property": "band gap under pressure", "method": {"name": "r²SCAN+rVV10, from cells of slightly less and more volume with the shape and atoms relaxed, at 0 K", "program": "dft", "known_error": "In our tests of r²SCAN on nine mostly stiff crystals without moments, the gap's dE/d ln V was on average 1.0 eV from the measured one and its dE/dP 7 meV per GPa, though a soft crystal's error per GPa can be many times that."}, "notes": ["The slopes leave out spin–orbit coupling, which can change them.", "The remaining notes are on the crystal's structure and ground state.", "Nearly all the compounds of Fr from which the hull is built are copies of like elements' compounds, so a missing competing phase is likelier than usual.", "The gap in r²SCAN+rVV10 is typically 20 to 30% too narrow, by our tests.", "With spin–orbit coupling a gap in r²SCAN+rVV10 is usually too narrow, so it needn't be nearer the real one than the gap without."], "caution": "Some of these results are doubtful; see the notes after them.", "structure": {"cell": {"a": 9.275, "c": 8.414}, "sites": [["Fr", "4c", 0, 0.5, 0], ["K", "2a", 0, 0, 0], ["Nb", "2b", 0, 0, 0.5], ["Te", "8i", 0.1631, 0.1631, 0.3181]], "relaxed_in": "r²SCAN+rVV10", "starting_structure": "a guess, made by putting other elements into another crystal's structure, with its cell estimated from like compounds, by learned potentials and a fit to DFT's volumes"}, "values": {"gap_slope_with_pressure_meV_per_GPa": -56.5, "gap_slope_with_log_volume_eV": 0.75, "least_direct_gap_slope_with_log_volume_eV": 0.75, "hydrostatic_bulk_modulus_GPa": 13.3}, "ground_state": {"method": "r²SCAN+rVV10", "program": "dft", "energy_above_hull_meV_per_atom": 5, "band_gap_eV": 1.41, "band_gap_with_spin_orbit_eV": 1.28, "magnetic_order": "none"}, "notes_on_the_results": {"notes": ["With 2% less and more volume (steps of 0.02 in ln V), and the shape and atoms relaxed, the pressure changes by +0.28 and −0.25 GPa, which is a bulk modulus of 13.3 GPa. Each 1% of volume changes a by 0.33% and c by 0.34%.", "The r²SCAN+rVV10 gap changes by −15 meV when squeezed and by +15 meV when stretched, so dE/d ln V is 0.75 eV and dE/dP is −56.5 meV per GPa.", "The gap stays direct, so the least direct gap has nearly the same slope.", "In this method a strain lowers the structure's energy, so it is mechanically unstable, and these results are for it with its symmetry kept.", "A slope of under 1 eV in the volume is within the method's error, so even its sign is unsure."]}, "run_times": {"this_property": ["r²SCAN+rVV10 relaxation in a fixed cell, 5 runs (8 atoms, 5×5×5 k-mesh): from 22 s (1 step) to 60 s (3 steps) on 16 vCPUs (Intel Xeon), summing to 3.0 min.", "r²SCAN+rVV10 single point with band energies, 3 runs (8 atoms, 3×3×3 k-mesh): from 43 s (bands at 15 k-points) to 65 s (bands at 29 k-points) on 4 vCPUs (Intel Xeon), summing to 2.5 min.", "Together these used 57 vCPU-minutes."]}}